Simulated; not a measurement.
{"formula": "Cs3Gd(PO4)2", "space_group": "P2_1", "property": "effective masses", "method": {"name": "r²SCAN without spin–orbit coupling or phonons, as the bare bands' conductivity masses, averaged over each edge's carriers at 300 K", "program": "The DFT code and BoltzTraP2 26.3.1"}, "notes": ["A carrier's mass is the harmonic mean over directions.", "The distance to the next band is the least at one k-point, among the states within 0.1 eV of the edge.", "A density-of-states mass is that of one band with both spins which would hold as many carriers.", "Spin–orbit coupling on its heavy atoms can change the masses markedly.", "The moments are held in their order, which a real crystal may have lost at 300 K. Another order, even of nearly the same energy, can halve or double a heavy mass.", "Values are capped at 50 mₑ. A heavier mass is only rough, and the interpolation's noise can make it far too light.", "Coordinates of k are in the reciprocal axes of the conventional cell.", "The remaining notes are on the crystal's structure and ground state.", "The gap in r²SCAN is typically 20 to 30% too narrow, by our tests.", "r²SCAN can choose the wrong magnetic order, or give one to a crystal that really has none."], "caution": "Some of these results are doubtful; see the notes after them.", "structure": {"cell": {"a": 10.355, "b": 10.429, "c": 10.615, "beta": 107.8}, "sites": [["Cs", "2a", 0.0102, 0, 0.2942], ["Cs", "2a", 0.0324, 0.3519, 0.1677], ["Cs", "2a", 0.2719, 0.0662, 0.0657], ["Cs", "2a", 0.2849, 0.4807, 0.5211], ["Cs", "2a", 0.3314, 0.599, 0.9571], ["Cs", "2a", 0.4751, 0.9006, 0.7199], ["Gd", "2a", 0.1592, 0.1481, 0.6643], ["Gd", "2a", 0.3421, 0.7921, 0.3339], ["P", "2a", 0.0962, 0.6711, 0.1447], ["P", "2a", 0.1345, 0.7989, 0.5773], ["P", "2a", 0.3617, 0.1392, 0.4243], ["P", "2a", 0.4007, 0.2783, 0.8501], ["O", "2a", 0.0114, 0.2545, 0.499], ["O", "2a", 0.023, 0.154, 0.797], ["O", "2a", 0.0551, 0.6167, 0.0048], ["O", "2a", 0.1213, 0.9361, 0.6301], ["O", "2a", 0.1393, 0.8148, 0.1497], ["O", "2a", 0.1994, 0.7087, 0.6919], ["O", "2a", 0.2182, 0.8048, 0.4793], ["O", "2a", 0.2254, 0.6032, 0.2368], ["O", "2a", 0.2695, 0.3436, 0.76], ["O", "2a", 0.2782, 0.1281, 0.5208], ["O", "2a", 0.2926, 0.2261, 0.3079], ["O", "2a", 0.3672, 0.1317, 0.8341], ["O", "2a", 0.3826, 0.003, 0.3738], ["O", "2a", 0.435, 0.3186, 0.9941], ["O", "2a", 0.4785, 0.8068, 0.2033], ["O", "2a", 0.4957, 0.6923, 0.4991]], "relaxed_in": "r²SCAN", "starting_structure": "a measured one from the Crystallography Open Database"}, "values": {"electron_mass_mₑ": "over 50", "electron_masses_by_direction_mₑ": {"along b": "over 50", "at 6° from a": "over 50", "at 6° from the normal to the ab plane": "over 50"}, "electron_density_of_states_mass_mₑ": 18, "effective_density_of_conduction_states_at_300_K_per_cm3": 2e+21, "conduction_bottom_at": "zone-boundary point k = (0, 0, 0.5)", "distance_to_the_next_conduction_band_of_its_spin_eV": 0.0, "distance_to_the_conduction_bottom_of_the_other_spin_eV": 0.46, "hole_mass_mₑ": "over 50", "hole_masses_by_direction_mₑ": {"along b": 40, "at 11° from c": "over 50", "at 11° from the normal to the bc plane": "over 50"}, "hole_density_of_states_mass_mₑ": 13, "effective_density_of_valence_states_at_300_K_per_cm3": 1.2e+21, "valence_top_at": "zone-boundary point k = (0, 0, 0.5)", "distance_to_the_next_valence_band_of_its_spin_eV": 0.0, "distance_to_the_valence_top_of_the_other_spin_eV": 0.03}, "ground_state": {"method": "r²SCAN", "program": "dft", "energy_above_hull_meV_per_atom": 0, "magnetic_order": "ferromagnetic", "kind_of_order_is_decided_in_this_method": false}, "notes_on_the_results": {"notes": ["Electrons, whose edge lies at the zone-boundary point k = (0, 0, 0.5): 3600 mₑ along b, 6000 at 6° from a and 9400 at 6° from the normal to the ab plane, with a harmonic mean of 5400. Their density-of-states mass, that of one band with both spins which would hold as many carriers as all their valleys do, is 18.3 mₑ. Two bands of one spin meet at the edge, to within 5 meV. The other spin's edge lies about 0.46 eV higher.", "Holes, whose edge lies at the zone-boundary point k = (0, 0, 0.5): 39.7 mₑ along b, 72 at 11° from c and 160 at 11° from the normal to the bc plane, with a harmonic mean of 66. Their density-of-states mass, that of one band with both spins which would hold as many carriers as all their valleys do, is 12.9 mₑ. At the edge's own wavevector, the next band of its spin lies 0.05 eV lower. Among the states within 0.1 eV of the edge, that vertical distance falls to zero. The other spin's edge lies about 0.03 eV lower.", "HSE06 puts the conduction bottom at Γ, so the electrons' masses may differ from these.", "HSE06 puts the valence top at Γ, so the holes' masses may differ from these.", "The conduction bottom is probably gadolinium's empty 4f level, as it chiefly was in 161 of the 162 similar crystals with such heavy electrons whose edges we analysed. The electrons' masses then depend strongly on where that level falls, and in one repeat a second code's was nearly three times as heavy.", "The remaining notes are on the crystal's structure and ground state.", "The magnetic order is undecided, since the lowest states are too close to rank with confidence."], "on_the_method": {"known_error": "We have no test on magnets or on bands as narrow as its electrons' and holes', whose masses depend strongly on the functional, and whose real carriers often hop as small polarons."}}, "run_times": {"this_property": ["r²SCAN single point with band energies, 7 runs (56 atoms, 36 k-points, spin-polarised): from 93 s (bands at 21 k-points) to 10 min (bands at 160 k-points) on 16 vCPUs (AMD EPYC), summing to 45 min.", "BoltzTraP2, band interpolation and Boltzmann transport (56 atoms, 67 bands, 40 irreducible k-points): 8 s on 4 vCPUs (AMD EPYC).", "Together these used 12 vCPU-hours."]}}